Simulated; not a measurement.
{"formula": "Sc2Ni3Si4", "space_group": "Cmce", "property": "electric field gradients and quadrupole couplings", "method": {"name": "r²SCAN", "program": "our DFT code", "known_error": "In our tests on 74 crystals, 83 quadrupole couplings of various elements lay typically 10% from the measured ones, and within 25% four times in five, though small ones can be far off."}, "notes": ["The gradients are for atoms at rest. Vzz is the tensor's principal value of largest size. A coupling is the size of eQVzz/h, for the isotope's tabulated quadrupole moment Q (Stone, IAEA, INDC(NDS)-0833, 2021). A site's number counts its element's sites in the structure's order."], "caution": "Some of these results are doubtful; see the notes after them.", "structure": {"cell": {"a": 5.164, "b": 13.71, "c": 6.825}, "sites": [["Sc", "8f", 0, 0.1052, 0.4017], ["Ni", "4a", 0, 0, 0], ["Ni", "8e", 0.25, 0.2677, 0.25], ["Si", "8e", 0.25, 0.4355, 0.25], ["Si", "8f", 0, 0.1791, 0.0191]], "relaxed_in": "r²SCAN", "starting_structure": "a calculated one from the Alexandria database"}, "values": {"sites": {"Sc": {"Vzz_1e21_V_per_m2": 2.57, "asymmetry": 0.83, "Vzz_axis": "at 64° to its shortest bond (to Si)", "isotope": "45Sc", "quadrupole_coupling_size_MHz": 13.7, "highest_NQR_line_MHz": 2.71}, "Ni1": {"Vzz_1e21_V_per_m2": -1.15, "asymmetry": 0.44, "isotope": "61Ni", "quadrupole_coupling_size_MHz": 4.49, "highest_NQR_line_MHz": 2.31}, "Ni2": {"Vzz_1e21_V_per_m2": -0.78, "asymmetry": 0.88, "isotope": "61Ni", "quadrupole_coupling_size_MHz": 3.06, "highest_NQR_line_MHz": 1.72}, "Si1": {"Vzz_1e21_V_per_m2": 3.13, "asymmetry": 0.11}, "Si2": {"Vzz_1e21_V_per_m2": -2.23, "asymmetry": 0.65}}}, "ground_state": {"method": "r²SCAN", "program": "our DFT code", "energy_above_hull_meV_per_atom": 25, "magnetic_order": "none"}, "notes_on_the_results": {"notes": ["The gradient at Ni1 and Ni2 is less sure than the known error says. In our repeats of gradients over 0.3 × 10²¹ V/m² that passed our other checks, our DFT code's and VASP's sizes differed by over a quarter at 17 of 48 sites of Ni and 12 of 44 of Ir, against 4% of all others.", "At Ni1, Ni2, Si1 and Si2, a coarser mesh of k-points may change the gradient by up to a quarter, or by 0.04 × 10²¹ V/m² where it is small.", "Where the asymmetry is near 1, Vzz's sign and axis say little."]}, "run_times": {"this_property": ["Our DFT code, r²SCAN single point with electric field gradients, 2 runs (18 atoms): 14 s (360 k-points) and 21 s (756 k-points) on 16 vCPUs (AMD EPYC)."]}}